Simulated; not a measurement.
{"formula": "BaSr7Mo8O24", "space_group": "P2", "property": "band gap", "method": {"name": "HSE06, without phonons or spin–orbit coupling", "program": "dft", "known_error": "In our one test on a magnet of a 4d or 5d metal HSE06's gap was about 2 eV wider than the measured one, and in 44 magnetic insulators of 3d metals it missed by 0.7 eV on average."}, "notes": ["Whether the gap is direct is left open, since the calculated cell is nearly 8 copies of a smaller one, whose bands it folds together.", "An atomic sphere holds only a third to three quarters of a 4d or 5d ion's spin.", "The remaining notes are on the crystal's structure and ground state.", "The gap in r²SCAN+U may be too narrow, but a U on Mo or W can also open a gap in a crystal that is really a metal.", "r²SCAN+U can choose the wrong magnetic order, or give one to a crystal that really has none.", "With a U, an order of the d orbitals can distort a crystal far more than it really does."], "caution": "Some of these results are doubtful; see the notes after them.", "structure": {"cell": {"a": 7.892, "b": 8.129, "c": 8.077, "beta": 90.08}, "sites": [["Ba", "1a", 0, 0, 0], ["Sr", "1a", 0, 0.4987, 0], ["Sr", "1b", 0, 0.0047, 0.5], ["Sr", "1b", 0, 0.5002, 0.5], ["Sr", "1c", 0.5, 0.0134, 0], ["Sr", "1c", 0.5, 0.5113, 0], ["Sr", "1d", 0.5, 0.0168, 0.5], ["Sr", "1d", 0.5, 0.5193, 0.5], ["Mo", "2e", 0.2509, 0.2588, 0.2514], ["Mo", "2e", 0.2508, 0.2588, 0.7483], ["Mo", "2e", 0.251, 0.7567, 0.2511], ["Mo", "2e", 0.251, 0.7567, 0.7489], ["O", "2e", 0.0004, 0.2543, 0.7747], ["O", "2e", 0.0001, 0.7688, 0.7171], ["O", "2e", 0.22, 0.2345, 0.4953], ["O", "2e", 0.2208, 0.7302, 0.9948], ["O", "2e", 0.2404, 0.5125, 0.2746], ["O", "2e", 0.2409, 0.5036, 0.7248], ["O", "2e", 0.2654, 0.003, 0.2322], ["O", "2e", 0.2652, 0.013, 0.7682], ["O", "2e", 0.279, 0.2806, 0.005], ["O", "2e", 0.2851, 0.7793, 0.5051], ["O", "2e", 0.4996, 0.2688, 0.2814], ["O", "2e", 0.4999, 0.744, 0.2191]], "relaxed_in": "r²SCAN+U (U = 2.7 eV on Mo)", "starting_structure": "a guess, made by putting other elements into another crystal's structure, and relaxing or resizing it with learned potentials"}, "values": {"band_gap_eV": 1.13, "gap_type": null, "least_direct_gap_eV": null, "sizes_of_the_largest_moments_within_atomic_spheres_μB": {"Mo": 0.97}}, "ground_state": {"method": "r²SCAN+U", "program": "dft", "energy_above_hull_meV_per_atom": 3, "band_gap_eV": 0.99, "magnetic_order": "antiferromagnetic"}, "notes_on_the_results": {"notes": ["HSE06 can hold up moments and open a false gap in a compound of a 4d or 5d metal that is really a metal, as many ruthenates and molybdates are.", "The remaining notes are on the crystal's structure and ground state.", "The crystal's structure is within 0.1 Å of space group Pmm2.", "The crystal's relaxation began in space group Pm-3m with 40 atoms in the primitive cell, and didn't keep that symmetry."]}, "run_times": {"this_property": ["HSE06 single point with band energies, 2 runs (40 atoms, 3×3×3 k-mesh, bands at 7 k-points, spin-polarised): 4.0 to 8.0 min each on 32 vCPUs (Intel Xeon).", "PBEsol+U single point, 2 runs (40 atoms, 8 k-points, spin-polarised): 48 to 62 s each on 4 vCPUs (Intel Xeon).", "PBEsol+U search for the lowest filling of the orbitals (40 atoms, 8 k-points, spin-polarised, light settings): 8.3 min on 4 vCPUs (Intel Xeon).", "Together these used 7.1 vCPU-hours."]}}